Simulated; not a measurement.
{"formula": "AgTaO3", "space_group": "R3c", "property": "elastic stiffness", "method": {"name": "r²SCAN, from the stresses under strains of about 1% with the atoms relaxed, at 0 K", "program": "dft", "known_error": "In our tests of r²SCAN on semiconductors and insulators without moments, the bulk modulus was typically 6% from the measured one (167 crystals), and the shear modulus 4%, mostly too high (57)."}, "notes": ["The constants are the independent ones, in Voigt's notation, with x along a and y in the plane of a and b.", "The first three moduli are a polycrystal's, as Hill's means of Reuss's and Voigt's bounds, and they give the sound speeds and the Debye temperature. The hydrostatic bulk modulus is a single crystal's, in the limit of zero pressure. The minimum conductivity is Cahill's estimate of what vibrations alone would carry in the same solid fully disordered, at high temperature, and isn't the crystal's.", "An elastically stable crystal can still have unstable vibrations.", "The values leave out spin–orbit coupling.", "The remaining notes are on the crystal's structure and ground state.", "The crystal's structure is within 0.1 Å of space group R-3c.", "r²SCAN puts Cu's and Ag's filled d levels too high, so such a compound's gap is typically 0.8 to 1.5 eV too narrow, and can close."], "structure": {"cell": {"a": 5.522, "c": 13.766}, "sites": [["Ag", "6a", 0, 0, 0], ["Ta", "6a", 0, 0, 0.2511], ["O", "18b", -0.0006, 0.4417, 0.4982]], "relaxed_in": "r²SCAN", "starting_structure": "a measured one from the Crystallography Open Database"}, "values": {"bulk_modulus_GPa": 182, "shear_modulus_GPa": 74.0, "young_modulus_GPa": 196, "poisson_ratio": 0.32, "elastically_stable": true, "elastic_constants_GPa": {"C11": 294, "C12": 115, "C13": 138, "C33": 275, "C44": 66.8, "C14": -16.8}, "density_g_per_cm3": 9.23, "hydrostatic_bulk_modulus_GPa": 182, "bulk_modulus_bounds_GPa": [182, 182], "shear_modulus_bounds_GPa": [71.9, 76.2], "universal_anisotropy_index": 0.3, "bulk_over_shear_modulus": 2.47, "young_moduli_along_x_y_z_GPa": [209, 209, 182], "linear_compressibilities_along_x_y_z_per_TPa": [1.84, 1.84, 1.79], "longitudinal_sound_speed_km_per_s": 5.52, "transverse_sound_speed_km_per_s": 2.83, "mean_sound_speed_km_per_s": 3.17, "debye_temperature_K": 411, "minimum_lattice_thermal_conductivity_W_per_m_K": 1.2}, "measured": ["Measured on AgTaO3 (perovskite type): density 9.244 g/cm³ (X-ray cell volume)."], "ground_state": {"method": "r²SCAN", "program": "dft", "energy_above_hull_meV_per_atom": 0, "magnetic_order": "none"}, "run_times": {"this_property": ["r²SCAN relaxation in a fixed cell for the elastic constants, 4 runs (10 atoms, 196 k-points): from 17 s to 23 s (both of those: 6 steps) on 16 vCPUs (AMD EPYC), summing to 78 s.", "r²SCAN relaxation in a fixed cell for the elastic constants (10 atoms, 196 k-points, 5 steps): 27 s on 4 vCPUs (AMD EPYC).", "Together these used 23 vCPU-minutes."]}}